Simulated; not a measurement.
{"formula": "MgSiAs2", "space_group": "I-42d", "property": "point defect", "of": {"defect": "P on Si's site"}, "method": {"name": "HSE06 supercell at one k-point, with the atoms held where r²SCAN left them after a search in PBEsol, and corrected for its size", "program": "VASP 6.6.1, with our DFT code for the band gap and the permittivities, and pydefect 0.10.1 for the correction", "known_error": "Twenty donors' levels were 0.13 eV from measured ones on average, but the eight deeper than 0.1 eV were 0.3 off and the worst 1.2."}, "notes": ["Charges from +1 to −3 were calculated, in a supercell of 48 atoms whose images lie 10.8 Å apart. There, at one k-point, VASP relaxed 18 defect structures with PBEsol, and then, with r²SCAN, the best at each charge that the defect held. A relaxation stops, often at its first step in the second functional, once it is predicted to gain under 4 meV more in the first or 8 meV in the second, and that gain is counted. One that runs out of steps may have up to 50 meV left. The size correction (after Kumagai and Oba) uses a static permittivity of 10.7 to 11.0 by axis.", "Only the nearest neighbours are listed, so longer bonds may be left out.", "The remaining notes are on the crystal's structure and ground state.", "The gap in r²SCAN is typically 20 to 30% too narrow, by our tests."], "values": {"host_band_gap_eV": 1.81, "stable_charges": [1, -1], "further_charges_may_be_stable": true, "transition_levels": [{"charges": "+1/-1", "above_valence_band_eV": 1.52, "below_conduction_band_eV": 0.29}]}, "structure": {"cell": {"a": 5.917, "c": 10.686}, "sites": [["Mg", "4a", 0, 0, 0], ["Si", "4b", 0, 0, 0.5], ["As", "8d", 0.2865, 0.25, 0.125]], "relaxed_in": "r²SCAN", "starting_structure": "a calculated one from the Materials Project"}, "ground_state": {"method": "r²SCAN", "program": "our DFT code", "energy_above_hull_meV_per_atom": 0, "magnetic_order": "none"}, "notes_on_the_results": {"notes": ["VASP then ran HSE06 on four of the defect's structures and on the perfect cell, with the atoms held. Those are the states that were stable in r²SCAN or might become so, and the hybrid hasn't tested any other charge. The valence-band top is the perfect cell's highest level, moved by r²SCAN's step from its k-point to the true top, and the gap of 1.8 eV is HSE06's by our DFT code.", "As the Fermi level rises through the gap, the defect's charge goes from +1 to −1. (+1/−1) lies 1.52 eV above the valence-band top and 0.29 eV below the conduction-band bottom. It takes more than one electron at once, but there the charge 0 lies 0.06 eV higher, so near that a negative U isn't shown.", "Counting from the valence-band top, the study from r²SCAN's energies, in the same gap, has (+1/−1) at 1.44 eV.", "At a charge of +1, it has 4 As at 2.34 Å, where Si had 4 As at 2.36 Å. At a charge of −1, it has 3 As at 2.34 Å, where Si had 4 As at 2.36 Å, and lies 1.4 Å off the site."]}, "run_times": {"this_property": ["Our DFT code, r²SCAN single point (8 atoms, 75 k-points): 7 s on 4 vCPUs (Intel Xeon).", "Our DFT code, HSE06 single point with band energies (8 atoms, 75 k-points, bands at 3 k-points): 53 s on 16 vCPUs (Intel Xeon).", "Our DFT code, r²SCAN single point with band energies (8 atoms, 5×5×5 k-mesh, bands at 4 k-points): 11 s on 4 vCPUs (Intel Xeon).", "Our DFT code, r²SCAN DFPT Γ-point phonons, permittivity and Born charges with their ground state (8 atoms, 75 k-points, 144-point k-mesh for the field's response in a reduced basis): 3.8 min on 16 vCPUs (Intel Xeon).", "pydefect, finite-size charge corrections, 28 runs: 2 to 4 s each on 4 vCPUs, summing to 72 s.", "Its runs, timed or not, include those on the perfect crystal, and the semilocal search for the defect's structures."]}}